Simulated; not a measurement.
{"formula": "SrRh2Ga2", "space_group": "P4/nmm", "property": "relaxed structure and formation energy", "method": {"name": "r²SCAN", "program": "dft", "known_error": "On alloys and other crystals with few anions or none in our tests, it missed measured formation enthalpies by 0.05 eV per atom and volumes by 1.5% on average. Its competing phases and elements may have used any of our builds. Put on one zero, their energies agreed within 0.13 meV per atom in nine of ten, but about one magnetic run in fifty ended in another state."}, "notes": ["A learned potential took the relaxation's first steps, and DFT finished it. No distortion of lower symmetry was looked for, except any that an order of spins or orbitals brings, so the crystal may be unstable against one.", "The hull is built from a list of measured and predicted phases of these elements, in the same method. Most of those were relaxed by a learned potential and then loosely by DFT, which in a few left the potential's cell as it was.", "In our tests the cohesive energies of 22 transition metals missed by 0.4 eV per atom on average, and a compound carries its elements' errors in proportion.", "The states at the Fermi level are averaged over about 0.1 eV.", "A label such as Rh1 counts that element's sites, in the structure's order.", "The formation energy is relative to fcc Sr (ferromagnetic in r²SCAN, unlike the real metal; the moments lower that metal by about 8 meV per Sr atom), fcc Rh and α-Ga."], "structure": {"origin_choice": 2, "cell": {"a": 4.367, "c": 9.956}, "sites": [["Sr", "2c", 0.25, 0.25, 0.2397], ["Rh", "2a", 0.75, 0.25, 0], ["Rh", "2c", 0.25, 0.25, 0.622], ["Ga", "2b", 0.75, 0.25, 0.5], ["Ga", "2c", 0.25, 0.25, 0.8793]], "relaxed_in": "r²SCAN", "before_relaxation": {"source": "a calculated one from the Open Quantum Materials Database", "space_group": "P4/nmm", "origin_choice": 2, "cell": {"a": 4.384, "c": 10.117}, "sites": [["Sr", "2c", 0.25, 0.25, 0.2404], ["Rh", "2a", 0.75, 0.25, 0], ["Rh", "2c", 0.25, 0.25, 0.6244], ["Ga", "2b", 0.75, 0.25, 0.5], ["Ga", "2c", 0.25, 0.25, 0.8786]]}}, "values": {"formation_energy_eV_per_atom": -0.729, "energy_above_hull_meV_per_atom": 39, "cohesive_energy_eV_per_atom": 4.4, "band_gap_eV": 0.0, "states_at_fermi_level_per_eV_per_atom": 0.38, "unenhanced_sommerfeld_coefficient_mJ_per_K2_per_mol_of_atoms": 0.89, "density_g_per_cm3": 7.57, "volume_Å3_per_atom": 18.99, "magnetic_order": "none", "dimensions_of_bonding": 3, "is_polar": false, "nearest_neighbours_Å": {"Rh–Ga": 2.49, "Sr–Rh": 3.23}, "neighbours": {"Sr": "8 Rh (4 at 3.23 and 4 at 3.38 Å) and 8 Ga (4 at 3.31 and 4 at 3.39 Å)", "Rh1": "4 Ga at 2.49 Å, 4 Rh at 3.09 Å and 4 Sr at 3.23 Å [distorted cuboctahedron]", "Rh2": "5 Ga (4 at 2.50 and 1 at 2.56 Å) and 4 Sr at 3.38 Å", "Ga1": "4 Rh at 2.50 Å, 4 Ga at 3.09 Å and 4 Sr at 3.39 Å", "Ga2": "5 Rh (4 at 2.49 and 1 at 2.56 Å) and 4 Sr at 3.31 Å"}, "lowest_mixture_of_other_formulas": [{"formula": "SrRh2Ga3", "space_group": "Cmcm", "share_of_atoms": 0.4, "formation_energy_eV_per_atom": -0.736, "structure_is_from": "OQMD"}, {"formula": "SrRh3Ga2", "space_group": "P6/mmm", "share_of_atoms": 0.4, "formation_energy_eV_per_atom": -0.7, "structure_is_from": "OQMD"}, {"formula": "SrRhGa", "space_group": "P4/nmm", "share_of_atoms": 0.2, "formation_energy_eV_per_atom": -0.699, "structure_is_from": "OQMD"}], "energy_above_that_mixture_meV_per_atom": -15}, "notes_on_the_results": {"notes": ["The crystal lies 39 meV per atom above another structure of this formula, one from the Materials Project in space group Fddd. That structure has a formation energy of −0.768 eV per atom and 20.4 Å³ per atom, and is listed with 10 atoms in its primitive cell. On its own mesh of k-points, that structure's gap is 0.2 eV in r²SCAN (a full calculation, which looks between those k-points, may find it up to 1 eV narrower, or closed). The Materials Project or the COD lists a sample in that space group.", "No lower state came from starting with parallel or opposed spins."]}, "run_times": {"relaxation_and_ground_state": ["The learned potential PET-MAD, first guess at the structure, which DFT may not use (10 atoms): 11 s on 4 vCPUs (AMD EPYC).", "r²SCAN single point, 8 runs (10 atoms): from 8 s (192 k-points, light settings) to 17 s (486 k-points) on 4 vCPUs, summing to 1.7 min.", "r²SCAN single point, 4 runs (20 atoms, spin-polarised, light settings): from 7 s to 20 s (both of those: 98 k-points) on 16 vCPUs, summing to 52 s.", "r²SCAN relaxation (10 atoms, 196 k-points, 5 steps): 19 s on 4 vCPUs (Intel Xeon).", "r²SCAN single point with band energies (10 atoms, 256 k-points, bands at 126 k-points): 13 s on 16 vCPUs (Intel Xeon).", "Together these used 26 vCPU-minutes."]}}